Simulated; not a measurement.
{"formula": "CePuMn2As2O2", "space_group": "P4mm", "property": "band gap", "method": {"name": "HSE06, without phonons or spin–orbit coupling", "program": "dft", "known_error": "We have no test on such magnets, and in our tests on four magnetic dioxides of actinides HSE06 missed the measured gap by 0.3 eV on average."}, "notes": ["HSE06 can hold up moments and open a false gap in a compound that is really a metal, as many with one d electron or a mixed valence are.", "HSE06 with spin–orbit coupling isn't set up here for magnets.", "Spin–orbit coupling, which is left out, splits a partly filled f shell, and may change this gap markedly.", "The remaining notes are on the crystal's structure and ground state.", "r²SCAN leaves the 4f electron of trivalent Ce at the Fermi level, which can make an insulator a metal. A partly filled 4f shell has several states in r²SCAN, and a calculation can end in one that is up to 0.1 eV per atom above the lowest.", "A partly filled 5f shell has several states in r²SCAN, and a calculation can end in one that is up to 0.1 eV per atom above the lowest, with another gap and another ranking of the magnetic orders. In our tests, r²SCAN's volumes for metals with moments on plutonium ran from 6% too small to 10% too large.", "The ground state's moments on plutonium are the spins alone, without the orbital moments that spin–orbit coupling brings. The real moments on plutonium, and their order, may be quite different, and in many such metals they vanish.", "Spin–orbit coupling, which is left out, splits the 5f bands of plutonium, and DFT can miss strong correlation in them, so the real states at the Fermi level may be quite different.", "r²SCAN can give a metal moments that are too large, or that the real one lacks, and can choose the wrong order."], "caution": "Some of these results are doubtful; see the notes after them.", "values": {"band_gap_eV": 1.4, "gap_type": "direct", "valence_top_at": "Γ", "conduction_bottom_at": "Γ", "least_direct_gap_eV": 1.4, "band_gap_with_spin_orbit_eV": null}, "structure": {"cell": {"a": 4.044, "c": 8.906}, "sites": [["Ce", "1a", 0, 0, 0], ["Pu", "1b", 0.5, 0.5, 0.268], ["Mn", "2c", 0.5, 0, 0.6324], ["As", "1a", 0, 0, 0.4613], ["As", "1b", 0.5, 0.5, 0.8037], ["O", "2c", 0.5, 0, 0.1358]], "relaxed_in": "r²SCAN", "starting_structure": "a calculated one from the Open Quantum Materials Database"}, "ground_state": {"method": "r²SCAN", "program": "dft", "energy_above_hull_meV_per_atom": 0, "band_gap_eV": 0.0, "magnetic_order": "ferrimagnetic", "kind_of_order_is_decided_in_this_method": false}, "notes_on_the_results": {"notes": ["Both edges belong to the majority spin.", "HSE06's state is the lower of two that were found with the d or f orbitals filled differently, by 30 meV per atom.", "The structure was relaxed as a metal's, since r²SCAN leaves it no gap.", "The remaining notes are on the crystal's structure and ground state.", "In its magnetic order, a distortion shifts atoms by up to 0.01 Å, which is averaged out in the structure that is given.", "A further run with spin–orbit coupling ended with markedly other moments than the ground state's, which may or may not be the coupling's doing.", "Its orders lie further apart than couplings of spins could put them, mostly by their fillings of the 5f orbitals, so the order is in doubt."]}, "run_times": {"this_property": ["HSE06 single point with band energies, 2 runs (8 atoms, 147 k-points, bands at 8 k-points, spin-polarised): 17 min to 1.8 h each on 16 vCPUs (Intel Xeon).", "PBEsol+U single point, 2 runs (8 atoms, 18 k-points, spin-polarised): 18 to 50 s each on 4 vCPUs (Intel Xeon).", "PBEsol+U search for the lowest filling of the orbitals (8 atoms, 18 k-points, spin-polarised, light settings): 3.9 min on 4 vCPUs (Intel Xeon).", "Together these used 33 vCPU-hours."]}}